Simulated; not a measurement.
{"formula": "Ba2Ti2F11", "space_group": "P3_221", "property": "relaxed structure and formation energy", "method": {"name": "r²SCAN+U (U = 1.4 eV on Ti)", "program": "dft", "known_error": "On oxides and halides with a U in our tests, it missed measured formation enthalpies by 0.03 eV per atom and volumes by 1% on average. Its competing phases and elements may have used any of our builds. Put on one zero, their energies agreed within 0.13 meV per atom in nine of ten, but about one magnetic run in fifty ended in another state."}, "notes": ["A learned potential took the relaxation's first steps, and DFT finished it. No distortion of lower symmetry was looked for, except any that an order of spins or orbitals brings, so the crystal may be unstable against one.", "The hull is built from a list of measured and predicted phases of these elements, in the same method. Most of those were relaxed by a learned potential and then loosely by DFT, which in a few left the potential's cell as it was.", "The energies of the metals with a U, and of O₂, F₂ and Cl₂, each have a shift that is fitted to measured formation enthalpies.", "In our tests on fluorides of Cr and Co, the method favoured the metal's higher valence by about 0.2 eV per metal atom, which bears on the energy above the hull.", "A label such as Ba1 counts that element's sites, in the structure's order.", "The formation energy is relative to bcc Ba, Ti's fitted energy and F₂'s fitted energy.", "In our tests on five chlorides and bromides, the gap in r²SCAN with a U was up to 1.5 eV too narrow. We have tested no fluoride, whose gap may be several eV too narrow.", "r²SCAN+U can choose the wrong magnetic order, or give one to a crystal that really has none.", "A U can give moments to a compound with one d electron that really has none, as it does the metal SrVO₃, and VO₂, whose ions really pair."], "caution": "Some of these results are doubtful; see the notes after them.", "structure": {"cell": {"a": 7.178, "c": 14.833}, "sites": [["Ba", "3a", 0.1929, 0, "2/3"], ["Ba", "3b", 0.4561, 0, "1/6"], ["Ti", "6c", 0.1713, 0.3926, 0.0971], ["F", "3a", 0.7636, 0, "2/3"], ["F", "6c", 0.0129, 0.781, 0.1551], ["F", "6c", 0.0522, 0.494, 0.011], ["F", "6c", 0.1234, 0.2736, 0.5652], ["F", "6c", 0.1674, 0.5303, 0.2041], ["F", "6c", 0.2294, 0.5674, 0.407]], "relaxed_in": "r²SCAN+U (U = 1.4 eV on Ti)", "before_relaxation": {"source": "a calculated one from the Alexandria database", "space_group": "P3_221", "cell": {"a": 7.302, "c": 15.096}, "sites": [["Ba", "3a", 0.1976, 0, "2/3"], ["Ba", "3b", 0.4567, 0, "1/6"], ["Ti", "6c", 0.1696, 0.3891, 0.0963], ["F", "3a", 0.7629, 0, "2/3"], ["F", "6c", 0.0141, 0.7804, 0.157], ["F", "6c", 0.0527, 0.4869, 0.0094], ["F", "6c", 0.1228, 0.2687, 0.5674], ["F", "6c", 0.1618, 0.5213, 0.2025], ["F", "6c", 0.2318, 0.572, 0.4074]]}}, "values": {"formation_energy_eV_per_atom": -3.885, "energy_above_hull_meV_per_atom": 61, "band_gap_eV": 0.23, "gap_is_direct": true, "least_direct_gap_eV": 0.23, "density_g_per_cm3": 4.36, "volume_Å3_per_atom": 14.71, "magnetic_order": "ferromagnetic", "kind_of_order_is_decided_in_this_method": false, "net_moment_μB_per_formula_unit": 1.0, "dimensions_of_bonding": 3, "is_polar": false, "nearest_neighbours_Å": {"Ti–F": 1.88, "Ba–F": 2.59}, "neighbours": {"Ba1": "9 F at 2.59 to 3.08 Å [4 more F at 3.48 to 3.53 Å]", "Ba2": "10 F at 2.66 to 3.00 Å", "Ti": "6 F at 1.88 to 2.02 Å [TiF₆ octahedron, angles 82 to 110°]", "F1": "2 Ti at 2.02 Å (161° apart) and 1 Ba at 3.08 Å", "F2, F4, F5 and F6": "1 Ti at 1.88 to 1.96 Å and 2 Ba at 2.59 to 3.00 Å", "F3": "1 Ti at 1.88 Å and 1 Ba at 2.66 Å"}, "shortest_distances_of_other_pairs_Å": {"Ba–Ti": 3.75, "Ti–Ti": 3.98}, "lowest_mixture_of_other_formulas": [{"formula": "BaTiF6", "space_group": "R-3m", "share_of_atoms": 0.533, "formation_energy_eV_per_atom": -3.95, "structure_is_from": "the Materials Project"}, {"formula": "BaTiF5", "space_group": "P2_12_12_1", "share_of_atoms": 0.467, "formation_energy_eV_per_atom": -3.943, "structure_is_from": "our own calculations"}], "energy_above_that_mixture_meV_per_atom": 61}, "notes_on_the_results": {"notes": ["Through its 9 F, Ba1 shares edges with 2 Ba and 4 Ti, and corners with 4 Ba and 2 Ti. Through its 10 F, Ba2 shares edges with 2 Ba and 2 Ti, and corners with 4 Ba and 6 Ti. Through its 6 F, Ti shares edges with 3 Ba, and corners with 4 Ba and 1 Ti (Ti–F–Ti 161°).", "Another structure of this formula, one from the Materials Project in space group P3_2, lies 42 meV per atom above the crystal.", "The magnetic order is undecided, since the lowest states are too close to rank with confidence.", "Occupations of the d shells' natural orbitals, out of 1 for each spin, with U = 1.4 eV on Ti: Ti, majority 0.58, 0.23, 0.20, 0.14, 0.12 and minority 0.22, 0.20, 0.13, 0.12, 0.10.", "The electrons with a U may settle in several states, and this is the lowest that a search found in this cell.", "The band gap is direct, at M. Both edges of the gap belong to the majority spin."]}, "run_times": {"relaxation_and_ground_state": ["The learned potential PET-MAD, first guess at the structure, which DFT may not use (45 atoms): 14 s on 4 vCPUs (Intel Xeon).", "r²SCAN+U single point, 24 runs: from 10 s (45 atoms, 36 k-points, light settings) to 2.5 min (45 atoms, 36 k-points, spin-polarised, light settings) on 16 vCPUs (AMD EPYC), summing to 22 min.", "r²SCAN+U single point, 2 runs (45 atoms, 9 k-points, spin-polarised, light settings): 31 to 33 s each on 4 vCPUs (AMD EPYC).", "r²SCAN+U search for the lowest filling of the orbitals, 2 runs (45 atoms, 4 k-points, spin-polarised, light settings): 39 s to 5.9 min each on 4 vCPUs (AMD EPYC).", "r²SCAN+U relaxation (45 atoms, 36 k-points, spin-polarised, 6 steps): 53 s on 16 vCPUs (AMD EPYC).", "r²SCAN+U single point with band energies, 2 runs (45 atoms, 72 k-points, spin-polarised): 71 s (bands at 25 k-points) and 92 s (bands at 51 k-points) on 16 vCPUs (AMD EPYC).", "Together these used 7.3 vCPU-hours."]}}